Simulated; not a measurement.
{"film": "amorphous In–Ga–Zn oxide (In:Ga:Zn = 2:1:1)", "defect": "one added H", "method": "Plane-wave PAW DFT in VASP 6.6.1, with the potentials In_d, Ga_d_GW, Zn, O and H, at 450 eV, in a periodic amorphous cell of about 72 metal atoms, made self-consistent at the one k-point (¼, ¼, ¼). Each run begins with a rough one in PBEsol, which in a charged cell gives a BRMIX warning, as it starts from neutral atoms. Every run is a single point at a structure that r²SCAN relaxed in our DFT code, in a cell that a learned potential had quenched. A defect's structure is a minimum from a search about one site. It needn't be the lowest there, nor its charge the stable one. The cell has one defect for about 100 O, and a uniform background cancels any charge. Its O are matched to the perfect film's by the least movement, which also names any vacant site, and a distance from the defect is from the nearest of that site and its H. r²SCAN and LAK are meta-GGAs, and HSE06 is a screened hybrid. A shift is a core electron's binding energy, as XPS sees it, less its element's mean in the perfect cell. An initial-state shift has no hole, and is that of the depth of r²SCAN's 1s level, for the metals too. A shift with the hole comes from the cost in total energy of taking an electron from one atom's O 1s, In 3d, Ga 2p or Zn 2p shell and out of the cell, while the valence electrons relax, without spin, and the atoms and the other core electrons are held. That cost less the 1s level's depth is set against its mean over eight O, or two atoms of that metal, drawn at random from the perfect cell, and the difference is added to the initial-state shift. A defect's cell is aligned with the perfect one on the levels of the half of the atoms that lie furthest from the defect. The atoms described are any hydroxyl's O, the nearest metal to any H on metal and, where electrons are trapped, the nearby metal or pair of metals whose spheres gain most s electrons in r²SCAN. Beside an H, those must also match the metals that hold the electrons in our DFT code. If that leaves no O or no metal, the most changed one is added, which is that within 4 Å whose 1s level the defect moves most, up or down. In, Ga and Zn count as bonded to O within 2.65, 2.35 and 2.5 Å, and to H within 2.45, 2.2 and 2.25, and H to O within 1.3.", "film's_making": "The film is modelled by 8 cubic, periodic and stoichiometric cells of 171 atoms, with no surface and no hydrogen of their own. A learned potential cooled each from a melt, at 10 K/ps from 1,900 to 700 K, at no pressure. r²SCAN relaxed the cells to zero pressure, though a cube keeps a shear stress of about 1 GPa, and aged them: it put a vacancy (neutral, and +2) or a proton at each O, or a hydride beside each metal atom, relaxed, undid that and relaxed again, and kept any form that was over 0.04 eV lower with no O–O or metal–metal bond. A wider search can still find lower ones. A sputtered or ALD film isn't made so, and its structure may differ.", "known_errors": "An initial-state shift can have the wrong sign beside a defect: in our first 450 or so defects, r²SCAN's hole added 0.4 to 1.0 eV at a hydroxyl, and took 0.3 to 1.0 eV from a metal with trapped electrons, 0.2 ± 0.1 from a hydride's metal and 0.1 ± 0.2 from an O beside a vacancy. Beside a charged defect that was alone, with no free carriers, the shifts would be roughly 0.2 eV higher for each positive charge and lower for each negative one, which can be 100% of them, and that isn't added. The few drawn atoms leave the zero of the shifts with a hole unsure by about 0.04 eV, or 8% of a shift of 0.5 eV. In five defects' cells, a cutoff of 600 eV or four k-points moved r²SCAN's shifts by at most 0.01 eV, or 2% of their mean size. Between gases, such shifts were within about 5% of those of PySCF with all electrons, though each metal had only two or three gases. No larger cell was tried, and no second code has repeated a film.", "lab_check": "Against hydroxyls' measured O 1s shifts in eight crystalline hydroxides and oxyhydroxides, r²SCAN's were 14% (0.16 eV) off on average, mostly too small, which passes our bar of 25%. LAK's and HSE06's were 12% off. In amorphous InGaZnO₄, ZnGa₂O₄ and ZnAl₂O₄, seven separations of O 1s from a metal's line, less the same in that metal's own oxide, were 92% (0.23 eV) off in r²SCAN, which misses that bar, though the sources themselves scatter by 0.1 to 0.3 eV. The shifts of metal–metal bonds in GaSe and InSe had the right sign and were 33% too small, but are too few for a test. No shift at a vacancy or a hydride was checked.", "series": "XPS shifts: added H atoms in amorphous In–Ga–Zn oxide (In:Ga:Zn = 2:1:1)", "cell": {"name": "cell 5, site 146", "atoms_with_no_defect": "In36 Ga18 Zn18 O99", "side_Å": 13.19, "film's_density_g/cm³": 6.1}, "charge": "−1", "hydrogen_is": "H on metal", "atoms_within_4_Å_of_the_defect_or_described_below,_by_their_numbers_in_this_cell,_xyz_in_Å": "H 171: 0.00 0.00 0.00; In 14: 0.91 -1.55 0.55; In 7: -1.34 1.37 -0.17; O 96: -2.48 -0.38 0.16; O 153: 2.52 -0.56 -0.65; O 143: 0.37 2.63 0.20; O 155: 1.64 0.02 2.11; In 1: 2.53 1.23 0.65; O 154: -0.39 -2.84 -0.59; O 104: -0.95 1.97 -2.10; O 146: -0.09 -1.01 -2.99; Zn 54: 1.82 -0.81 -2.62; O 149: 0.33 -2.35 2.40; Ga 42: -0.96 -2.41 -2.26; In 20: 1.04 2.76 -1.83; In 6: -2.52 -1.23 2.09; O 162: 1.46 1.18 -3.20; O 118: -2.54 0.75 2.75; O 128: -2.90 2.68 0.31; In 11: -0.79 0.77 -3.82; O 86: 2.35 -3.18 0.58", "about_this_form": ["This form came from a search for H on metal, which usually isn't the lowest at this charge: in r²SCAN a hydroxyl beside a metal–metal bond is often lower."], "atoms": [{"line": "O 1s of atom 143", "is": "the most changed O within 4 Å", "neighbours_(and_how_many_O_each_metal_has)": "Ga at 1.85 Å (4 O), In at 2.14 Å (5 O), In at 2.16 Å (4 O), In at 2.62 Å (6 O)", "from_the_defect_Å": 2.67, "in_the_perfect_film": "Ga at 1.81 Å (4 O), In at 2.11 Å (5 O), In at 2.13 Å (5 O)", "moved_from_there_Å": 0.36, "initial-state_shift_in_r²SCAN_eV": 0.1, "of_which_the_change_from_the_perfect_film_eV": 0.64, "shift_with_the_hole_eV": {"r²SCAN": 0.07, "LAK": 0.06, "HSE06": 0.07}}, {"line": "In 3d of atom 14", "is": "the nearest metal to an H on metal", "neighbours": "O at 2.09, 2.16, 2.17, 2.24 and 2.33 Å; H at 1.88 Å; nearest metal Ga at 3.07 Å", "from_the_defect_Å": 1.88, "in_the_perfect_film": "O at 2.07, 2.08, 2.13, 2.13 and 2.29 Å; nearest metal Ga at 3.16 Å", "moved_from_there_Å": 0.18, "initial-state_shift_in_r²SCAN_eV": -0.08, "of_which_the_change_from_the_perfect_film_eV": -0.04, "shift_with_the_hole_eV": {"r²SCAN": -0.27, "LAK": -0.3, "HSE06": -0.29}}], "other_atoms_within_4_Å": {"columns": "the atom (and its neighbours), its distance from the defect in Å, its initial-state shift in r²SCAN, and the change in that from the perfect film, in eV", "rows": ["In 7 (4 O and 1 H, was 5 O) 1.93 0.03 0.40", "O 96 (In3) 2.52 -0.17 0.00", "O 153 (In3Zn) 2.66 0.26 -0.26", "O 155 (In3Ga, was In3) 2.67 -0.64 -0.44", "In 1 (6 O, was 5 O) 2.89 0.16 -0.26", "O 154 (InGaZn) 2.93 -0.22 -0.16", "O 104 (In3) 3.04 -0.61 0.23", "O 146 (InGaZn) 3.16 -0.48 -0.01", "Zn 54 (5 O) 3.29 -0.47 -0.18", "O 149 (In2Ga) 3.38 -0.51 -0.40", "Ga 42 (4 O) 3.44 -0.27 0.03", "In 20 (5 O) 3.47 -0.04 0.17", "In 6 (4 O) 3.50 0.27 0.06", "O 162 (In2GaZn) 3.71 -0.37 0.09", "O 118 (In2Zn) 3.82 -0.21 0.03", "O 128 (In2Ga) 3.96 0.00 0.22", "In 11 (6 O) 3.98 -0.43 0.08", "O 86 (In2Ga) 4.00 0.09 -0.12"]}, "initial-state_shifts_in_r²SCAN_of_the_cell's_99_O": {"mean_change_from_the_perfect_film_of_the_12_within_4_Å_eV": -0.02, "greatest_eV": {"here": 0.78, "at_the_same_sites_in_the_perfect_film": 0.77}, "number_over_+0.8_eV": {"here": 0, "at_the_same_sites_in_the_perfect_film": 0}}, "rough_addition_to_the_shifts_beside_the_defect_if_it_were_alone,_with_no_background_or_free_carriers,_as_a_point_charge_in_the_film's_calculated_static_permittivity_eV": -0.18, "mean_seconds_for_one_hole_on_16_vCPUs,_with_the_last_two_starting_from_r²SCAN's_orbitals": {"the start in PBEsol": 254, "r²SCAN": 364, "LAK": 484, "HSE06": 2632}, "run_times": ["r²SCAN ground state, with core levels and field gradients, in VASP, 2 runs (171 to 172 atoms): 573 to 950 s each on 16 vCPUs (AMD EPYC, Intel Xeon).", "single points with a core hole in r²SCAN, then LAK, then HSE06, in VASP, 2 runs (172 atoms): 3,723 to 3,745 s each on 16 vCPUs (Intel Xeon).", "LAK ground state, with core levels and field gradients, in VASP (172 atoms): 659 s on 16 vCPUs (Intel Xeon).", "HSE06 ground state, with core levels and field gradients, in VASP (172 atoms): 3,143 s on 16 vCPUs (AMD EPYC)."]}